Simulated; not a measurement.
{"formula": "Ce3ON2", "space_group": "Immm", "property": "electric field gradients and quadrupole couplings", "method": {"name": "r²SCAN", "program": "dft", "known_error": "In our tests on 74 crystals, none a known magnet or with a U, 83 quadrupole couplings lay typically 10% from the measured ones, but small ones can be far off, and in four salts with nearly degenerate d orbitals Fe's Mössbauer splittings were mostly 1.6 to 3 times too large."}, "notes": ["The gradients are for atoms at rest. Vzz is the tensor's principal value of largest size. A coupling is the size of eQVzz/h, for the isotope's tabulated quadrupole moment Q (Stone, IAEA, INDC(NDS)-0833, 2021). A site's number counts its element's sites in the structure's order.", "Spin–orbit coupling is left out, which can move the gradients at and beside Ce. In our tests it moved some heavy elements' by next to nothing, and Bi's in Bi₂Se₃ by over half.", "The gradients are those of the magnetic state, whose order, uneven filling of the orbitals or slight distortion can give a site a gradient or an asymmetry that the structure's symmetry forbids. Where it makes a site's atoms differ, the largest is given. An NQR line leaves out the hyperfine field of that order, which would split it.", "The remaining notes are on the crystal's structure and ground state.", "r²SCAN leaves the 4f electron of trivalent Ce at the Fermi level, which can make an insulator a metal. A partly filled 4f shell has several states in r²SCAN, and a calculation can end in one that is up to 0.1 eV per atom above the lowest.", "r²SCAN can give a metal moments that are too large, or that the real one lacks, and can choose the wrong order."], "caution": "Some of these results are doubtful; see the notes after them.", "structure": {"cell": {"a": 3.584, "b": 5.059, "c": 10.753}, "sites": [["Ce", "2a", 0, 0, 0], ["Ce", "4i", 0, 0, 0.3306], ["O", "2d", 0.5, 0, 0.5], ["N", "4j", 0.5, 0, 0.1682]], "relaxed_in": "r²SCAN", "starting_structure": "a calculated one from the Alexandria database"}, "values": {"sites": {"Ce1": {"Vzz_1e21_V_per_m2": null}, "Ce2": {"Vzz_1e21_V_per_m2": null}, "O": {"Vzz_1e21_V_per_m2": -0.14, "asymmetry": 0.94, "isotope": "17O", "quadrupole_coupling_size_MHz": 0.087, "highest_NQR_line_MHz": 0.023}, "N": {"Vzz_1e21_V_per_m2": -0.11, "asymmetry": 0.71, "Vzz_axis": "at 12° to its shortest bond (to Ce)", "isotope": "14N", "quadrupole_coupling_size_MHz": 0.052, "highest_NQR_line_MHz": 0.049}}}, "ground_state": {"method": "r²SCAN", "program": "dft", "energy_above_hull_meV_per_atom": 0, "magnetic_order": "antiferromagnetic"}, "notes_on_the_results": {"notes": ["In 10²¹ V/m², Vzz comes out as +12.1 (asymmetry 0.09) at Ce1 and −7.39 (asymmetry 0.18) at Ce2. That isn't given as a value, since the f shell may be partly filled, and this calculation can't be relied on for which of its orbitals are filled.", "By Löwdin's projections, N's p orbital along the axis of Vzz holds 1.36 electrons, and the two across it 1.36 each on average. These counts move charge from anions to cations, so they compare only between sites with like neighbours, and to about 0.03 electron. In our tests an imbalance of under 0.2 electron followed the gradient poorly.", "At O, a coarser mesh of k-points may change the gradient by up to a quarter, or by 0.04 × 10²¹ V/m² where it is small.", "Where the asymmetry is near 1, Vzz's sign and axis say little."]}, "run_times": {"this_property": ["r²SCAN single point with electric field gradients, 2 runs (12 atoms, spin-polarised): 79 s (480 k-points) and 2.5 min (972 k-points) on 16 vCPUs (Intel Xeon).", "r²SCAN single point (12 atoms, 480 k-points, spin-polarised): 32 s on 16 vCPUs (AMD EPYC).", "Together these used 70 vCPU-minutes."]}}